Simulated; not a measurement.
{"formula": "LaCo5", "space_group": "Cmmm", "property": "magnetocrystalline anisotropy and orbital moments", "method": {"name": "r²SCAN with spin–orbit coupling, in the projected form, by second variation, summed by tetrahedra, without the spins' canting", "program": "dft", "known_error": "On 20 ferromagnetic metals in our tests, given their measured structures and orders, it had the measured easy direction for 16 and the anisotropy constant within a factor of two for 10, but another order can reverse its sign. r²SCAN has no unique form for spins that can tilt. On 60 random magnets with small cells, in the DFT code but with smearing, older PAW data and coarser k-meshes, the spin–orbit part in its multicollinear form, which we trust less, differed from the projected form's by a median of 21%, and had the other sign for 6."}, "notes": ["The anisotropy field is 2K/M, the magnetic hardness is √(K/μ₀M²), and the bound on the energy product is for a coercivity as large as that field.", "The anisotropy is for 0 K, and includes the dipolar energy. We haven't tested the orbital moments against measurements.", "An element's sites are numbered as they come in the structure.", "The remaining notes are on the crystal's structure and ground state.", "r²SCAN puts the magnetic metals Cr, Fe and Co too low in energy beside many of their compounds, so one that has been made can seem unstable, most of all where that element is among its competing phases.", "r²SCAN can give a metal moments that are too large, or that the real one lacks, and can choose the wrong order."], "values": {"anisotropy_constant_MJ_per_m3": 0.87, "anisotropy_energy_meV_per_magnetic_atom": 0.097, "easy_axis": "c", "hard_axis": "a", "direction_is_clear_of_the_k_point_error": true, "anisotropy_field_T": 2.1, "magnetic_hardness_parameter": 1.0, "bound_on_the_energy_product_kJ_per_m3": 216, "spin_magnetisation_T": 1.04, "orbital_moments_μB": {"spins along c": {"La": -0.023, "Co1": 0.101, "Co2": 0.091, "Co3": 0.094}, "spins along b": {"La": -0.021, "Co1": 0.095, "Co2": 0.082, "Co3": 0.078}}}, "measured": ["Measured on LaCo5 (hexagonal, P6/mmm): magnetic anisotropy constant 6.3 MJ/m³ (uniaxial Ku, from extrapolated anisotropy field).", "Measured on LaCo5 (CaCu5 type, P6/mmm): magnetic anisotropy constant 6.5 MJ/m³ (Ku, easy axis c).", "Measured on LaCo5 (CaCu5 type, P6/mmm): saturation magnetisation 0.9 T.", "Measured on LaCo5 (CaCu5 type, P6/mmm): saturation magnetisation 0.909 T.", "Measured on LaCo5 (CaCu5 type, P6/mmm): saturation magnetisation 0.91 T (298 K)."], "structure": {"cell": {"a": 4.97, "b": 9.278, "c": 3.849}, "sites": [["La", "2a", 0, 0, 0], ["Co", "2c", 0.5, 0, 0.5], ["Co", "4f", 0.25, 0.25, 0.5], ["Co", "4i", 0, 0.3307, 0]], "relaxed_in": "r²SCAN", "starting_structure": "a calculated one from the Open Quantum Materials Database"}, "ground_state": {"method": "r²SCAN", "program": "dft", "energy_above_hull_meV_per_atom": 66, "magnetic_order": "ferromagnetic"}, "notes_on_the_results": {"notes": ["Spin–orbit coupling is added to the collinear state by second variation. In r²SCAN the spin moments within atomic spheres are La −0.24, Co1 1.74, Co2 1.86, Co3 1.86 μB.", "The easiest direction is c. Spins along b cost 0.097 meV per magnetic atom more, and along a, the hardest, 0.146. The barrier between the first two is K = 0.87 MJ/m³, to within about 0.08 from the k-points and how they are summed.", "In meV per magnetic atom, the energy along b less that along c is made of +0.058 from spin–orbit coupling in second variation with smearing, +0.018 from removing the smearing and +0.021 from the dipolar fields between the atoms (without a sample's shape). Half the change in each element's spin–orbit energy is La −0.023, Co +0.078. That splits what two elements cause together equally between them, and would add up to the first part if second order were exact.", "Orbital moments are means over a site's atoms, projected on orthogonalised (Löwdin) atomic orbitals, in second variation, and positive where parallel to the atom's spin.", "The dipolar part is summed over the spin density of the run without spin–orbit coupling. It leaves out each atom's field on itself, taking an atom to be all the points that lie nearest to it. With touching spheres as the atoms, it would be +0.022 meV per magnetic atom, in place of +0.021.", "In its projected form, r²SCAN sees the spin density only along the direction that is being tested, so a tilt of the spins away from that direction has no exchange field. Symmetry lets the spins cant when they lie along some of these directions. The projected form leaves out the energy of that canting, which can exceed the whole anisotropy, and reverse its sign.", "The finest k-mesh has 6,912 points. The directions' energies are summed on it by tetrahedra, which have no smearing but converge more slowly with the k-mesh. The density, the spin and orbital moments and the elements' shares have a Gaussian smearing of 0.1 eV. The PAW data and the cutoff, of 561 eV, are the defaults of the DFT code.", "The remaining notes are on the crystal's structure and ground state.", "The crystal's relaxation began in space group Cccm with 12 atoms in the primitive cell, and ended within 0.03 Å of the higher symmetry of space group Cmmm."]}, "run_times": {"this_property": ["r²SCAN single point (12 atoms, 256 k-points, spin-polarised): 81 s on 8 vCPUs (Intel Xeon).", "NumPy and SciPy, dipolar sum over the spin density: 9 s on 8 vCPUs (Intel Xeon).", "r²SCAN single point with force-theorem magnetic anisotropy, continued from the converged state, 2 runs (12 atoms, 256 k-points, spin-polarised): 9.1 min (2,048-point k-mesh for the non-self-consistent bands) and 21 min (6,912-point k-mesh for the non-self-consistent bands) on 8 vCPUs (Intel Xeon).", "Together these used 4.2 vCPU-hours."]}}